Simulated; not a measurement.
{"formula": "BiAuS2", "space_group": "R-3m", "property": "Raman spectrum", "method": {"name": "harmonic modes at Γ, from force constants by displacements in r²SCAN+rVV10, and Born charges and Raman tensors by perturbation theory in r²SCAN, with Placzek's formula for a powder's areas at 532 nm and 300 K, off resonance", "program": "The DFT code, with our own scripts for the modes, their symmetries and their areas", "known_error": "In our tests on 40 insulators, half of 110 measured Raman lines were met within 1.4%, and nine in ten within 7%; the line of largest area was the one that is measured strongest in 8 of 10 crystals (whose spectra we took from memory), and no efficiency was set against a measured one."}, "notes": ["Strongest means of largest area. Widths aren't calculated, and a narrow line may stand taller.", "Only a few kinds of bond are examined in naming a mode's motion, so it may also stretch others.", "Wavevectors q are in the reciprocal axes of the conventional cell.", "The vibrations are calculated without spin–orbit coupling, which can shift them with such heavy atoms.", "The remaining notes are on the crystal's structure and ground state.", "Without spin–orbit coupling, the gap in r²SCAN+rVV10 of a compound of Pb, Bi or Po can be far wider than the real one, as it is in PbTe and Bi₂Te₃.", "With spin–orbit coupling a gap in r²SCAN+rVV10 is usually too narrow, so it needn't be nearer the real one than the gap without."], "caution": "Some of these results are doubtful; see the notes after them.", "values": {"lines_allowed_by_symmetry": 2, "strongest_line_cm-1": 398, "strongest_line_percent_of_area": 99, "strongest_line_efficiency_1e-9_per_cm_per_sr": 5700, "total_efficiency_1e-9_per_cm_per_sr": 5800, "lines": [{"frequency_cm-1": 209, "symmetry": "Eg", "area_percent_of_strongest": "<1", "kinetic_energy_and_motion": "S 100%; turns AuS₂ groups"}, {"frequency_cm-1": 398, "symmetry": "A1g", "area_percent_of_strongest": 100, "kinetic_energy_and_motion": "S 100%; stretches Au–S symmetrically"}], "optical_modes_by_where_symmetry_allows_them": {"Raman": "A1g + Eg", "infrared": "2A2u + 2Eu"}, "mean_electronic_permittivity": 8.83}, "structure": {"cell": {"a": 4.165, "c": 22.36}, "sites": [["Bi", "3a", 0, 0, 0], ["Au", "3b", 0, 0, 0.5], ["S", "6c", 0, 0, 0.3987]], "relaxed_in": "r²SCAN+rVV10", "starting_structure": "a calculated one from the Alexandria database"}, "ground_state": {"method": "r²SCAN+rVV10", "program": "dft", "energy_above_hull_meV_per_atom": 91, "magnetic_order": "none"}, "notes_on_the_results": {"notes": ["In the vibration at 398 cm⁻¹, with the largest move of an atom taken as 0.1 Å, the first-order changes of length include +0.10 Å for Au–S (2.26 Å long) and −0.05 Å for Bi–S (2.81 Å long).", "With a least direct gap of only 1.85 eV in r²SCAN+rVV10, the Raman strengths are rough, and in our test a gap of 1.2 eV gave ZnO the wrong strongest line. They grow fast as a gap narrows, so any error in the gap shows in them, and a laser of 2.33 eV that is near the real gap, or above it, gives other strengths, by resonance.", "Its harmonic spectrum, by frozen waves, has a mode of 11i cm⁻¹ at q = (0, 1/2, 1), so the crystal may distort at 0 K, and all of this is for the undistorted structure.", "The remaining notes are on the crystal's structure and ground state.", "Another structure of this formula, one built by analogy with a form of AgBiS₂, in space group P3_221, lies 36 meV per atom below the crystal."]}, "run_times": {"this_property": ["r²SCAN+rVV10 finite-difference Γ-point phonons with their ground state (4 atoms, 196 k-points): 17 s on 16 vCPUs (Intel Xeon).", "r²SCAN DFPT permittivity and Born charges with their ground state (4 atoms, 196 k-points, further k-points of its own for the field's response): 44 s on 4 vCPUs (Intel Xeon).", "r²SCAN DFPT Raman tensors and χ⁽²⁾ with their ground state (4 atoms, 6×6×6 k-mesh, 8×8×8 k-mesh for the density and further k-points of its own for the field's response): 61 s on 16 vCPUs (Intel Xeon).", "Together these used 24 vCPU-minutes."]}}